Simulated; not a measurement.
{"material": "amorphous SiO₂/largely crystalline HfO₂ with an oxide layer of 75% Pb and 25% Ce", "family": "dipole layers between amorphous silica and largely crystalline hafnia", "design": {"dopant": "Pb", "codopant": "Ce", "share": 25}, "added_cations_1e14_per_cm2": {"Ce": 1.81, "Pb": 5.44}, "method": "Learned potentials made this structure. NEP89 quenched the two films, and PET-MAD relaxed them, and then, with every mass set to 25 u, melted the middle of the stack at 5000 K, held it at 3200 K for 4.5 ps, cooled it to 1400 K in 9 ps and then to 100 K, and relaxed it. r²SCAN at 500 eV (PAW, Γ point, dipole correction) then relaxed it for up to 12 steps, towards 0.12 eV/Å. Atoms tagged 0 stayed where the potentials put them, and those tagged 2 moved as one body. The undoped stacks' and crystalline oxides' values were calculated beforehand in the DFT code, with the same PAW files. A threshold shift is the vacuum step of a blank, which is the same stack with a layer of HfO₂, less this stack's.", "check_against_measurements": "This method missed its check: for six elements, differences between mean shifts were 0.32 V off, where 0.25 was allowed and predicting no change gives 0.44. That supports a large change's direction, and not its size. The other quantities are unchecked. No measured shift was compared for Ce. No measured shift was compared for Pb.", "limits": "There is no silicon channel, gate metal or fixed charge, and the layer was put at the interface by hand. The potentials have no explicit long-range electrostatics. PET-MAD's energies favour large dipoles more than r²SCAN's do, so it probably exaggerates differences between layers. The slab's free faces can set its gap. The melt's height is fixed by an assumed volume for each oxide, which the added thickness mostly repeats.", "note": "This is one small glass. Its step scatters from glass to glass by 0.6 to 1.2 V, depending on the layer, so only the mean of many is a prediction. A state's shares are as the DFT code divides it among the atoms, and another division would give other shares.", "zero_of_the_shifts": "The blank only adds HfO₂ to HfO₂, which should shift nothing, yet its vacuum step lies 0.26 ± 0.05 V from that of the stack with no layer, for an unknown cause. So the zero of these shifts is unsure by about that much, and those from the blank were mostly more negative than the measured ones.", "threshold_shift_of_all_cells_V": {"mean": -0.707, "standard_error": 0.065, "cells": 122, "mean_from_the_stack_with_no_layer": -0.448}, "r2SCAN": {"vacuum_step_hafnia_less_silica_eV": 0.115, "slab_gap_eV": 1.446, "highest_filled_state_shares": {"O": 0.86, "Si": 0.01, "Hf": 0.04, "Ce": 0.0, "Pb": 0.09}, "lowest_empty_state_shares": {"O": 0.03, "Si": 0.0, "Hf": 0.0, "Ce": 0.97, "Pb": 0.0}, "threshold_shift_V": -1.66, "largest_force_left_eV_per_angstrom": 0.116, "dopants": {"Ce": {"effective_coordination_number": 4.97, "oxygen_bond_angstrom": 2.235, "share_of_its_oxygens_on_Si": 0.5, "share_of_its_oxygens_on_Hf": 0.6}, "Pb": {"effective_coordination_number": 3.47, "oxygen_bond_angstrom": 2.333, "share_of_its_oxygens_on_Si": 0.62, "share_of_its_oxygens_on_Hf": 0.43}}, "Si_O_Si_bridges": 42, "oxygens_on_one_Si": 12, "O_O_bonds": 0}, "structure_from_the_learned_potentials": {"cell_angstrom": [10.5, 10.5, 30.0], "elements": "O Si Si Si O O O Si O O O O O O O Si O O Si Si O O Si O O Si O O Si O Si O Si O Si O O O Si O O O O O Si Si O O O Si O O O O Si O O Si O O O O O Si O Si O Si Si Si O O O O O Hf O Hf O O Hf Hf Hf Hf Hf O O O Hf O O O O Hf O Hf O O O O O O O O O O O O O Hf O Hf Hf O Hf Hf O O O O Hf Hf O O O Hf O O Hf O Hf Hf Hf O O O Hf O O O O Hf O O Ce Pb Pb O O O Pb O Pb O O O O Pb O Pb Ce O", "tags": "111010100110101011000100100011101000011111101111011010101000010100111010111121111111212121222221221212221222122122211111211122211122221122122121111111111111111111", "positions_angstrom": [[10.385, 2.109, 15.784], [6.533, 8.438, 10.653], [1.786, 8.339, 12.132], [6.634, 8.382, 7.727], [4.776, 0.828, 12.461], [3.826, 2.789, 9.042], [7.521, 9.27, 11.617], [9.465, 2.589, 8.494], [0.504, 2.255, 8.031], [7.718, 6.362, 13.188], [0.728, 5.24, 9.807], [0.215, 10.23, 7.988], [7.16, 6.934, 10.611], [9.564, 5.928, 6.307], [5.048, 8.287, 11.212], [0.152, 10.073, 6.353], [0.426, 2.606, 12.214], [6.372, 2.457, 10.97], [8.408, 1.641, 6.058], [4.251, 2.934, 7.502], [5.741, 6.997, 7.728], [3.66, 9.98, 14.602], [5.97, 5.375, 7.649], [7.142, 5.053, 6.586], [7.785, 4.585, 11.309], [5.689, 0.572, 6.32], [8.088, 7.968, 7.183], [10.138, 7.206, 8.618], [10.39, 1.568, 11.106], [1.97, 4.181, 13.766], [6.453, 4.051, 10.563], [8.391, 1.663, 7.692], [3.646, 3.998, 10.223], [6.766, 9.087, 9.169], [2.854, 0.858, 6.365], [1.548, 0.157, 5.693], [4.211, 0.313, 5.65], [1.108, 0.936, 10.213], [0.211, 6.714, 10.113], [6.006, 3.041, 13.616], [4.97, 4.505, 11.115], [0.434, 8.684, 12.956], [3.309, 5.331, 9.432], [4.683, 4.481, 7.203], [10.193, 8.981, 14.346], [0.058, 0.615, 16.392], [9.827, 4.92, 14.959], [9.374, 2.315, 10.072], [3.076, 2.492, 6.44], [6.003, 1.882, 12.508], [9.625, 6.598, 11.309], [6.43, 4.784, 9.085], [1.294, 7.84, 10.64], [9.149, 4.119, 8.098], [8.119, 6.162, 11.664], [2.651, 0.53, 7.976], [2.695, 9.688, 12.141], [9.586, 7.378, 7.084], [9.504, 0.503, 5.659], [8.792, 3.213, 5.659], [6.974, 1.133, 5.469], [2.725, 3.324, 11.344], [6.045, 9.573, 6.814], [3.422, 0.234, 13.178], [5.433, 1.809, 7.356], [8.686, 4.574, 6.604], [9.589, 0.395, 11.837], [8.283, 10.279, 12.562], [1.958, 2.956, 12.732], [1.196, 0.878, 8.609], [7.315, 0.991, 12.967], [10.424, 8.464, 6.187], [8.374, 2.787, 20.908], [6.236, 0.3, 19.236], [1.389, 2.729, 20.875], [1.494, 6.493, 18.293], [10.167, 1.354, 22.716], [9.834, 3.824, 16.806], [4.872, 8.3, 20.599], [1.202, 5.189, 19.929], [1.626, 1.597, 19.1], [10.033, 3.809, 20.415], [10.207, 9.07, 20.401], [8.408, 6.717, 19.055], [6.667, 5.134, 24.104], [10.452, 2.856, 18.61], [4.918, 9.086, 24.469], [6.53, 5.882, 18.873], [4.918, 7.718, 22.998], [5.115, 1.436, 16.927], [3.162, 3.883, 22.518], [6.666, 6.601, 22.71], [10.17, 3.883, 22.522], [10.166, 5.132, 24.107], [3.164, 1.354, 22.713], [7.046, 9.463, 20.41], [4.914, 3.836, 24.469], [1.419, 9.082, 24.47], [7.935, 3.395, 16.041], [10.166, 6.602, 22.714], [4.839, 8.197, 17.254], [1.418, 3.835, 24.481], [1.416, 1.025, 24.531], [8.416, 1.028, 24.53], [1.424, 0.566, 17.334], [8.413, 6.28, 24.528], [6.674, 3.881, 22.521], [4.918, 1.026, 24.523], [4.851, 5.366, 20.658], [4.917, 2.467, 22.998], [6.674, 9.13, 22.515], [4.973, 1.782, 18.913], [1.416, 7.717, 22.996], [1.415, 6.279, 24.528], [8.417, 7.719, 22.996], [3.13, 4.33, 20.326], [4.931, 2.746, 20.852], [10.291, 7.696, 18.852], [1.166, 10.475, 20.252], [1.443, 7.989, 20.972], [10.166, 10.379, 24.102], [2.932, 9.286, 20.407], [3.421, 0.37, 19.229], [2.726, 8.212, 18.748], [3.168, 6.603, 22.714], [6.669, 10.382, 24.1], [10.169, 9.131, 22.514], [8.738, 10.39, 20.372], [6.595, 4.226, 20.352], [8.461, 7.862, 20.897], [1.416, 2.47, 23.005], [8.418, 2.471, 23.003], [3.166, 10.378, 24.1], [8.422, 3.837, 24.48], [6.316, 3.255, 18.667], [8.539, 5.218, 20.385], [3.165, 5.131, 24.105], [6.67, 1.353, 22.711], [7.193, 8.367, 18.708], [4.918, 6.279, 24.531], [8.42, 9.085, 24.472], [4.903, 7.009, 18.967], [3.166, 9.13, 22.513], [2.492, 7.113, 12.947], [3.198, 9.329, 16.658], [7.075, 10.168, 17.043], [8.1, 6.454, 15.382], [9.285, 0.072, 17.187], [10.023, 7.582, 15.121], [0.537, 10.056, 15.206], [1.769, 5.214, 7.944], [2.072, 7.403, 16.354], [8.545, 3.17, 13.866], [3.377, 5.726, 18.661], [9.104, 5.493, 17.67], [2.51, 1.577, 13.375], [8.725, 9.593, 13.967], [5.669, 3.46, 16.131], [1.119, 5.024, 16.884], [4.714, 6.645, 12.608], [1.276, 5.945, 14.859], [3.131, 2.946, 18.848]]}, "structure_after_r2SCAN": {"cell_angstrom": [10.5, 10.5, 30.0], "elements": "O Si Si Si O O O Si O O O O O O O Si O O Si Si O O Si O O Si O O Si O Si O Si O Si O O O Si O O O O O Si Si O O O Si O O O O Si O O Si O O O O O Si O Si O Si Si Si O O O O O Hf O Hf O O Hf Hf Hf Hf Hf O O O Hf O O O O Hf O Hf O O O O O O O O O O O O O Hf O Hf Hf O Hf Hf O O O O Hf Hf O O O Hf O O Hf O Hf Hf Hf O O O Hf O O O O Hf O O Ce Pb Pb O O O Pb O Pb O O O O Pb O Pb Ce O", "tags": "111010100110101011000100100011101000011111101111011010101000010100111010111121111111212121222221221212221222122122211111211122211122221122122121111111111111111111", "positions_angstrom": [[10.216, 2.371, 15.486], [6.499, 8.485, 10.652], [1.747, 8.435, 12.092], [6.634, 8.382, 7.727], [4.712, 0.901, 12.233], [3.826, 2.789, 9.042], [7.579, 9.266, 11.552], [9.465, 2.589, 8.494], [0.504, 2.255, 8.031], [7.565, 6.541, 13.135], [0.706, 5.306, 9.923], [0.215, 10.23, 7.988], [7.039, 6.948, 10.57], [9.564, 5.928, 6.307], [5.034, 8.411, 11.271], [0.152, 10.073, 6.353], [0.415, 2.648, 12.196], [6.392, 2.492, 10.881], [8.408, 1.641, 6.058], [4.251, 2.934, 7.502], [5.741, 6.997, 7.728], [3.721, 10.072, 14.388], [5.97, 5.375, 7.649], [7.142, 5.053, 6.586], [7.74, 4.655, 11.337], [5.689, 0.572, 6.32], [8.088, 7.968, 7.183], [10.138, 7.206, 8.618], [10.393, 1.589, 11.105], [1.952, 4.349, 13.642], [6.434, 4.09, 10.564], [8.391, 1.663, 7.692], [3.637, 4.023, 10.192], [6.766, 9.087, 9.169], [2.854, 0.858, 6.365], [1.548, 0.157, 5.693], [4.211, 0.313, 5.65], [1.102, 0.957, 10.206], [0.152, 6.78, 10.142], [5.921, 3.067, 13.488], [4.946, 4.534, 11.092], [0.476, 8.482, 13.126], [3.277, 5.335, 9.375], [4.683, 4.481, 7.203], [10.134, 9.063, 14.392], [-0.07, 0.892, 16.143], [9.813, 5.17, 14.641], [9.37, 2.33, 10.072], [3.076, 2.492, 6.44], [5.972, 1.906, 12.396], [9.524, 6.7, 11.299], [6.43, 4.784, 9.085], [1.17, 7.971, 10.633], [9.149, 4.119, 8.098], [8.024, 6.247, 11.647], [2.651, 0.53, 7.976], [2.506, 9.859, 12.063], [9.586, 7.378, 7.084], [9.504, 0.503, 5.659], [8.792, 3.213, 5.659], [6.974, 1.133, 5.469], [2.676, 3.356, 11.27], [6.045, 9.573, 6.814], [3.385, 0.365, 13.024], [5.433, 1.809, 7.356], [8.686, 4.574, 6.604], [9.612, 0.403, 11.842], [8.264, 10.312, 12.514], [1.94, 3.072, 12.688], [1.196, 0.878, 8.609], [7.252, 0.994, 12.876], [10.424, 8.464, 6.187], [8.308, 3.243, 20.526], [6.119, 0.672, 18.867], [1.343, 3.193, 20.526], [1.377, 6.878, 17.974], [10.103, 1.82, 22.359], [9.861, 4.154, 16.564], [4.796, 8.699, 20.264], [1.132, 5.617, 19.599], [1.589, 2.008, 18.81], [9.968, 4.282, 20.06], [10.155, 9.541, 20.053], [8.379, 7.132, 18.798], [6.603, 5.6, 23.748], [10.411, 3.188, 18.309], [4.855, 9.552, 24.112], [6.538, 6.238, 18.497], [4.855, 8.184, 22.642], [5.033, 1.834, 16.562], [3.099, 4.349, 22.162], [6.603, 7.067, 22.353], [10.107, 4.349, 22.165], [10.103, 5.598, 23.75], [3.101, 1.82, 22.356], [6.987, 9.902, 20.064], [4.85, 4.302, 24.112], [1.356, 9.548, 24.114], [7.886, 3.959, 15.791], [10.102, 7.068, 22.357], [4.759, 8.535, 16.978], [1.355, 4.301, 24.124], [1.352, 1.491, 24.174], [8.353, 1.494, 24.173], [1.276, 0.939, 17.086], [8.35, 6.746, 24.171], [6.61, 4.347, 22.164], [4.854, 1.492, 24.166], [4.826, 5.794, 20.284], [4.854, 2.933, 22.641], [6.611, 9.596, 22.158], [4.915, 2.205, 18.549], [1.352, 8.183, 22.639], [1.352, 6.745, 24.171], [8.354, 8.185, 22.64], [3.086, 4.747, 19.977], [4.85, 3.181, 20.489], [10.221, 8.129, 18.524], [1.136, 10.922, 19.982], [1.377, 8.425, 20.616], [10.103, 10.845, 23.745], [2.879, 9.694, 20.063], [3.365, 0.755, 18.853], [2.557, 8.642, 18.394], [3.105, 7.069, 22.357], [6.606, 10.848, 23.744], [10.105, 9.597, 22.158], [8.666, 10.831, 19.973], [6.576, 4.615, 20.0], [8.415, 8.324, 20.547], [1.352, 2.936, 22.648], [8.355, 2.937, 22.646], [3.102, 10.844, 23.743], [8.358, 4.303, 24.123], [6.289, 3.629, 18.323], [8.461, 5.699, 20.18], [3.102, 5.597, 23.748], [6.607, 1.819, 22.354], [7.097, 8.735, 18.399], [4.855, 6.745, 24.174], [8.357, 9.551, 24.115], [4.902, 7.35, 18.684], [3.102, 9.596, 22.157], [2.58, 7.217, 12.764], [3.086, 9.661, 16.43], [6.9, 10.44, 16.689], [7.968, 6.541, 15.336], [9.124, 0.328, 16.854], [9.912, 7.776, 15.316], [0.485, 10.292, 15.013], [1.649, 5.147, 8.007], [2.037, 7.718, 16.026], [8.626, 3.287, 13.746], [3.288, 6.17, 18.358], [9.258, 5.731, 17.63], [2.54, 1.721, 13.351], [8.681, 9.611, 13.906], [5.555, 3.806, 15.735], [1.116, 5.315, 16.574], [4.765, 6.714, 12.627], [1.225, 6.244, 14.581], [3.083, 3.362, 18.493]]}, "run_times": ["melt and quench of 2 cells with the learned potential PET-MAD, 64 runs (162 atoms): 2,190 to 7,304 s each on 4 vCPUs (AMD EPYC, Intel Xeon).", "r²SCAN relaxation, 128 runs (162 atoms): 320 to 14,587 s each on 16 vCPUs (AMD EPYC, Intel Xeon).", "HSE06 single point, 3 runs (162 atoms): 591 to 923 s each on 16 vCPUs (AMD EPYC)."]}